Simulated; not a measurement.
{"formula": "TlCeI4", "space_group": "C2/m", "property": "band gap", "method": {"name": "HSE06, without phonons or spin–orbit coupling", "program": "dft", "known_error": "We have no test on such magnets, and in our tests on 44 magnetic insulators of 3d metals HSE06 missed the measured gap by 0.7 eV on average."}, "notes": ["The least direct gap is taken within one spin.", "Spin–orbit coupling, which is left out, may narrow this gap.", "In our tests on 202 insulators with thallium, it took 0.15 eV off the gap in the median, and up to 1.0.", "HSE06 with spin–orbit coupling isn't set up here for magnets.", "Coordinates of k are in the reciprocal axes of the conventional cell.", "The remaining notes are on the crystal's structure and ground state.", "r²SCAN leaves the 4f electron of trivalent Ce at the Fermi level, which can make an insulator a metal. A partly filled 4f shell has several states in r²SCAN, and a calculation can end in one that is up to 0.1 eV per atom above the lowest.", "r²SCAN+rVV10 can choose the wrong magnetic order, or give one to a crystal that really has none."], "caution": "The crystal's structure or ground state is in some doubt; see the notes after the results.", "values": {"band_gap_eV": 2.63, "gap_type": "indirect", "valence_top_at": "zone-boundary point k = (0, 0, 0.5)", "conduction_bottom_at": "zone-boundary point k = (1, 0, 0)", "least_direct_gap_eV": 2.86, "least_direct_gap_at": "zone-boundary point k = (1, 0, −0.5)", "band_gap_with_spin_orbit_eV": null}, "structure": {"cell": {"a": 13.969, "b": 4.651, "c": 8.594, "beta": 102.89}, "sites": [["Tl", "2a", 0, 0, 0], ["Ce", "2d", 0, 0.5, 0.5], ["I", "4i", 0.1285, 0, 0.3961], ["I", "4i", 0.366, 0, 0.161]], "relaxed_in": "r²SCAN+rVV10", "starting_structure": "a calculated one from the Alexandria database"}, "ground_state": {"method": "r²SCAN+rVV10", "program": "dft", "energy_above_hull_meV_per_atom": 69, "band_gap_eV": 1.03, "magnetic_order": "ferromagnetic", "kind_of_order_is_decided_in_this_method": false}, "notes_on_the_results": {"notes": ["Both edges belong to the majority spin.", "The remaining notes are on the crystal's structure and ground state.", "The magnetic order is undecided, since the lowest states are too close to rank with confidence.", "The magnetic order is in doubt, since the runs that ranked the orders may have filled the orbitals differently."]}, "run_times": {"this_property": ["HSE06 single point with band energies (6 atoms, 30 k-points, bands at 4 k-points, spin-polarised): 3.5 min on 16 vCPUs (Intel Xeon)."]}}